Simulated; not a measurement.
{"formula": "C", "crystal": "diamond", "space_group": "Fd-3m", "property": "how much a point defect lowers the lattice thermal conductivity", "of": {"defect": "Cr on C's site", "site": "8a (0.125, 0.125, 0.125)", "charge": 0, "unpaired_electrons": 2, "guest's_distance_from_that_site_in_r²SCAN_Å": 0.01, "masses_amu": {"Cr": 52.0, "C": 12.0}, "1e20_per_cm3_as_percent_of_the_atoms": 0.056}, "series": ["Defects on C's site in diamond, at a charge of 0, as scatterers of heat", "Cr on C's site in diamond, at each charge, as a scatterer of heat", "Cr on C's site in different crystals, at a charge of 0, as a scatterer of heat"], "method": {"programs": "VASP 6.6.1 for the forces, phono3py 4.13 for three-phonon scattering and the Boltzmann equation, FourPhonon 1.3 for four-phonon scattering, and our own scripts for the sum over the three lowest branches, isotope scattering (by Tamura's formula), relaxations, force constants and T-matrix", "steps": ["The defect's spin and starting structure were taken from a separate search of ours in VASP, among several structures.", "It was relaxed in r²SCAN in supercells of 64 and 216 sites, and from r²SCAN's structure in HSE06 and in PBEsol in 64, each at that method's own lattice constants, with its spin held. Since one k-point can distort a defect in the small supercell, r²SCAN relaxed it there with 4 symmetric ones, and the force that one alone then leaves was taken out of the other two methods' relaxations. Its distances and stretching constants are given for the large supercell in r²SCAN, and for the small one in the other two. ", "In each of those, force constants were calculated for the guest and its first neighbours, and for any far-moved or spin-bearing atoms and their neighbours, by moves of ±0.02 Å, with symmetry used for equivalent atoms. In r²SCAN's small supercell that was done for the nearest 17 atoms, out to about the second neighbours, and every method takes the outer ones' part from there. HSE06 and PBEsol take the change from the small supercell to the large one from r²SCAN. Further out, to about 7 Å, the change in the force constants comes from the defect's strain and the pure crystal's third-order constants.", "Each phonon's rate of scattering is the T-matrix's, which holds to all orders for one defect in an endless crystal (after Mingo and others, 2010). It's averaged over the defect's orientations, multiplied by the concentration, and added to the phonon's other rates. A rate that is given for a frequency is a weighted mean over the phonons within about 12% of it, each scaled to it as the fourth power (or within about 20% and as the square, for the pure crystal's). So near a sharp resonance it can be far from the rate at that very frequency. Mass and bonds interfere, so their separate parts don't add up to the whole. A resonance here is a frequency at which one scattering channel's phase shift rises through an odd multiple of π/2, where that channel scatters as strongly as it can. It may be sharp or very broad, and is counted only if the shift goes on by at least 0.1π before it falls back. The shifts are found with the crystal's spectrum smoothed over about 0.2% of its highest frequency, so a resonance that needs a sharper feature of that spectrum, such as a flat band's edge, isn't counted. In 200 tests on coarser grids of frequencies and wavevectors, 96% gave the same result within 3%. In the others the lowest resonance moved by up to 60%, or was found on only one grid.", "The pure crystal was relaxed in each method, at 0 K and with no thermal expansion. HSE06's was relaxed in r²SCAN with the hybrid's change in the forces and stress added, as found in a supercell of 64 atoms.", "Its harmonic force constants come from moving each atom by ±0.02 Å, in r²SCAN in a supercell of 216 atoms. HSE06's and PBEsol's are those, plus the method's own difference from r²SCAN in 64 atoms. Each supercell has one k-point, away from Γ, and a cutoff of 420 eV.", "Its third- and fourth-order constants were fitted to the forces in small, randomly shaken supercells, in r²SCAN and in PBEsol. HSE06 has no fit of its own. It takes r²SCAN's, with the third order multiplied by 1.06, the ratio of the two methods' cubic forces in one shaken supercell.", "The conductivity is the lattice's alone, with three-phonon, four-phonon and natural isotope scattering, and is a mean over directions unless one is named. Relaxation times were summed over a mesh of 29,791 wavevectors, except in the three lowest branches, which our own script summed over 6,000 distinct ones that crowd towards Γ. There the three- and four-phonon rates are interpolated, with the three-phonon ones near Γ calculated on meshes two and four times as fine. For longer waves than were calculated, both are taken to fall as the square of the frequency. What the full solution of the Boltzmann equation adds to the relaxation times' result was taken from a mesh of 9,261 wavevectors, and the tunnelling between branches was added."], "known_error": "This method missed our pass mark against measurements at 300 K. For 11 impurities that give few free carriers, r²SCAN's added thermal resistivity is typically off by a factor of 1.6, either way, where the mark was 1.5. The worst three are off by 2.5 to 3, and the conductivity itself typically by 22%. Of 21 pairs of their samples that differ clearly, 15 are in the right order. A twelfth impurity gave no result. The change in the force constants is cut off beyond the nearest atoms, in every method alike. Against r²SCAN's own forces for a frozen sound wave, on ten dopants, that put the bonds' part of the scattering off by about 10% in the middle of the acoustic band, and by a typical factor of 1.5 (2.7 at worst) at the lowest frequencies tested, either way. Against published calculations of 12 defects, r²SCAN's added resistivity is within 40% for nine. For three shallow dopants it's about two to four times smaller than theirs, which we haven't explained."}, "results": {"r²SCAN": {"mean_conductivity_at_300_K_W_per_m_K": {"pure": 2250, "1e17 per cm³": 2230, "1e18 per cm³": 2080, "1e19 per cm³": 1440, "1e20 per cm³": 534, "1e21 per cm³": 166}, "defects_per_cm3_that_lower_it_by": {"a tenth": 1.4e+18, "half": 2e+19}, "with_1e20_defects_per_cm3": {"fall_at_300_K_percent": 76, "added_thermal_resistivity_at_300_K_m_K_per_kW": 1.4, "conductivity_at_300_K_with_part_of_the_scattering_W_per_m_K": {"the change of mass alone": 644, "the change of the bonds alone": 690}, "other_conductivities_W_per_m_K": {"at 200 K": {"pure": 4770, "with_defects": 887}, "at 400 K": {"pure": 1540, "with_defects": 468}, "at 600 K": {"pure": 964, "with_defects": 408}, "with boundaries that limit free paths to 20 nm, at 300 K": {"pure": 77.9, "with_defects": 62.0}, "with boundaries that limit free paths to 100 nm, at 300 K": {"pure": 314, "with_defects": 164}, "with boundaries that limit free paths to 1000 nm, at 300 K": {"pure": 1220, "with_defects": 306}}, "below_which_half_of_the_heat_is_carried_by_relaxation_times_at_300_K": {"frequency_THz": {"pure": 14}, "free_path_nm": {"pure": 500}}, "mean_scattering_rates_of_phonons_at_300_K_per_ns": {"4 THz": {"by_the_defects": 1.6, "by_their_mass_alone": 0.58, "by_their_bonds_alone": 0.44, "in_the_pure_crystal": 4.3}, "6 THz": {"by_the_defects": 39, "by_their_mass_alone": 4.2, "by_their_bonds_alone": 2.5, "in_the_pure_crystal": 8.7}, "8 THz": {"by_the_defects": 480, "by_their_mass_alone": 24, "by_their_bonds_alone": 10, "in_the_pure_crystal": 13}, "12 THz": {"by_the_defects": 69, "by_their_mass_alone": 360, "by_their_bonds_alone": 270, "in_the_pure_crystal": 19}, "16 THz": {"by_the_defects": 150, "by_their_mass_alone": 97, "by_their_bonds_alone": 170, "in_the_pure_crystal": 21}, "24 THz": {"by_the_defects": 110, "by_their_mass_alone": 74, "by_their_bonds_alone": 110, "in_the_pure_crystal": 40}}}, "lowest_resonance": {"frequency_THz": 7.4}, "the_guest's_neighbours": [{"to": "4 C", "distance_Å": 1.78, "stretching_constant_eV_per_Å2": 28.5}], "C's_neighbours_in_the_pure_crystal": [{"to": "4 C", "distance_Å": 1.54, "stretching_constant_eV_per_Å2": 13.8}], "principal_stiffnesses_against_moving_that_atom_alone_eV_per_Å2": {"Cr": [38.4, 38.4, 38.4], "C in the pure crystal": [46.2, 46.2, 46.2]}}, "HSE06": {"mean_conductivity_at_300_K_W_per_m_K": {"pure": 2510, "1e17 per cm³": 2480, "1e18 per cm³": 2310, "1e19 per cm³": 1590, "1e20 per cm³": 584, "1e21 per cm³": 179}, "defects_per_cm3_that_lower_it_by": {"a tenth": 1.3e+18, "half": 2e+19}, "with_1e20_defects_per_cm3": {"fall_at_300_K_percent": 77, "added_thermal_resistivity_at_300_K_m_K_per_kW": 1.3, "conductivity_at_300_K_with_part_of_the_scattering_W_per_m_K": {"the change of mass alone": 717, "the change of the bonds alone": 756}, "other_conductivities_W_per_m_K": {"at 200 K": {"pure": 5440, "with_defects": 963}, "at 400 K": {"pure": 1700, "with_defects": 509}, "at 600 K": {"pure": 1060, "with_defects": 447}, "with boundaries that limit free paths to 20 nm, at 300 K": {"pure": 79.3, "with_defects": 63.3}, "with boundaries that limit free paths to 100 nm, at 300 K": {"pure": 323, "with_defects": 169}, "with boundaries that limit free paths to 1000 nm, at 300 K": {"pure": 1300, "with_defects": 322}}, "below_which_half_of_the_heat_is_carried_by_relaxation_times_at_300_K": {"frequency_THz": {"pure": 14}, "free_path_nm": {"pure": 580}}, "mean_scattering_rates_of_phonons_at_300_K_per_ns": {"4 THz": {"by_the_defects": 1.6, "by_their_mass_alone": 0.55, "by_their_bonds_alone": 0.46, "in_the_pure_crystal": 3.3}, "6 THz": {"by_the_defects": 54, "by_their_mass_alone": 3.9, "by_their_bonds_alone": 2.7, "in_the_pure_crystal": 6.9}, "8 THz": {"by_the_defects": 320, "by_their_mass_alone": 22, "by_their_bonds_alone": 12, "in_the_pure_crystal": 11}, "12 THz": {"by_the_defects": 65, "by_their_mass_alone": 350, "by_their_bonds_alone": 330, "in_the_pure_crystal": 17}, "16 THz": {"by_the_defects": 150, "by_their_mass_alone": 100, "by_their_bonds_alone": 170, "in_the_pure_crystal": 19}, "24 THz": {"by_the_defects": 120, "by_their_mass_alone": 73, "by_their_bonds_alone": 110, "in_the_pure_crystal": 38}}}, "lowest_resonance": {"frequency_THz": 7.2}, "the_guest's_neighbours": [{"to": "4 C", "distance_Å": 1.77, "stretching_constant_eV_per_Å2": 30.0}], "C's_neighbours_in_the_pure_crystal": [{"to": "4 C", "distance_Å": 1.53, "stretching_constant_eV_per_Å2": 15.6}], "principal_stiffnesses_against_moving_that_atom_alone_eV_per_Å2": {"Cr": [38.2, 38.2, 38.2], "C in the pure crystal": [48.9, 48.9, 48.9]}}, "PBEsol": {"mean_conductivity_at_300_K_W_per_m_K": {"pure": 2220, "1e17 per cm³": 2200, "1e18 per cm³": 2050, "1e19 per cm³": 1430, "1e20 per cm³": 533, "1e21 per cm³": 161}, "defects_per_cm3_that_lower_it_by": {"a tenth": 1.4e+18, "half": 2.1e+19}, "with_1e20_defects_per_cm3": {"fall_at_300_K_percent": 76, "added_thermal_resistivity_at_300_K_m_K_per_kW": 1.4, "conductivity_at_300_K_with_part_of_the_scattering_W_per_m_K": {"the change of mass alone": 651, "the change of the bonds alone": 678}, "other_conductivities_W_per_m_K": {"at 200 K": {"pure": 4770, "with_defects": 870}, "at 400 K": {"pure": 1510, "with_defects": 468}, "at 600 K": {"pure": 934, "with_defects": 406}, "with boundaries that limit free paths to 20 nm, at 300 K": {"pure": 79.5, "with_defects": 63.4}, "with boundaries that limit free paths to 100 nm, at 300 K": {"pure": 319, "with_defects": 167}, "with boundaries that limit free paths to 1000 nm, at 300 K": {"pure": 1210, "with_defects": 311}}, "below_which_half_of_the_heat_is_carried_by_relaxation_times_at_300_K": {"frequency_THz": {"pure": 14}, "free_path_nm": {"pure": 490}}, "mean_scattering_rates_of_phonons_at_300_K_per_ns": {"4 THz": {"by_the_defects": 1.9, "by_their_mass_alone": 0.62, "by_their_bonds_alone": 0.53, "in_the_pure_crystal": 4.1}, "6 THz": {"by_the_defects": 97, "by_their_mass_alone": 4.5, "by_their_bonds_alone": 3.2, "in_the_pure_crystal": 8.2}, "8 THz": {"by_the_defects": 180, "by_their_mass_alone": 27, "by_their_bonds_alone": 15, "in_the_pure_crystal": 13}, "12 THz": {"by_the_defects": 69, "by_their_mass_alone": 330, "by_their_bonds_alone": 320, "in_the_pure_crystal": 19}, "16 THz": {"by_the_defects": 160, "by_their_mass_alone": 88, "by_their_bonds_alone": 170, "in_the_pure_crystal": 22}, "24 THz": {"by_the_defects": 110, "by_their_mass_alone": 75, "by_their_bonds_alone": 98, "in_the_pure_crystal": 42}}}, "lowest_resonance": {"frequency_THz": 6.9}, "the_guest's_neighbours": [{"to": "4 C", "distance_Å": 1.77, "stretching_constant_eV_per_Å2": 28.1}], "C's_neighbours_in_the_pure_crystal": [{"to": "4 C", "distance_Å": 1.54, "stretching_constant_eV_per_Å2": 14.2}], "principal_stiffnesses_against_moving_that_atom_alone_eV_per_Å2": {"Cr": [36.3, 36.3, 36.3], "C in the pure crystal": [45.1, 45.1, 45.1]}}}, "agreement": "At 300 K, 1e20 of these defects per cm³ lower the mean conductivity by 76% in r²SCAN, 77% in HSE06 and 76% in PBEsol. So the methods agree closely on the added resistivity, whose largest value is 1.09 times the smallest. Beside that of the C that it replaces, the guest's mean stiffness is 17% lower in r²SCAN, 22% lower in HSE06 and 20% lower in PBEsol. In every method the changes of mass and of the bonds scatter about equally. The lowest resonance is at 7.4 THz in r²SCAN, 7.2 THz in HSE06 and 6.9 THz in PBEsol.", "structure": {"host": {"cell_in_Å": {"r²SCAN": {"a": 3.561}, "HSE06": {"a": 3.543}, "PBEsol": {"a": 3.555}}, "sites_in_r²SCAN": [["C", "8a", 0.125, 0.125, 0.125]], "origin_choice": 2, "starting_structure": "a measured one from the Crystallography Open Database"}, "the_guest's_place_in_r²SCAN_as_fractions_of_the_cell": [0.126, 0.124, 0.124], "nearby_atoms_in_r²SCAN_in_Å_from_the_guest_with_x_along_a_and_y_in_the_plane_of_a_and_b": [["Cr", 0.0, 0.0, 0.0], ["C", 1.03, -1.03, 1.03], ["C", 1.03, 1.03, -1.03], ["C", -1.03, 1.03, 1.03], ["C", -1.03, -1.03, -1.03], ["C", -0.02, -1.81, -1.81], ["C", -1.82, -1.81, -0.01], ["C", 1.81, 0.02, -1.81], ["C", 0.01, 1.82, -1.81], ["C", -1.82, -0.01, -1.81], ["C", 0.01, -1.81, 1.82], ["C", 1.81, -1.81, 0.02], ["C", -0.02, 1.82, 1.82], ["C", -1.82, 0.02, 1.82], ["C", 1.81, 1.82, -0.01], ["C", -1.82, 1.82, 0.02], ["C", 1.81, -0.01, 1.82]]}, "notes": {"on all the methods": ["These values are for this defect alone, spread at random, with no clusters or precipitates. The higher concentrations may be far more than the crystal can dissolve.", "Scattering by the defect's spin, or by its hopping between equivalent distortions, is left out.", "Spin–orbit coupling is left out.", "In r²SCAN, the added resistivity at 1e20 per cm³ changes by 1% without the finest mesh of wavevectors, by relaxation times, and by 0.11% if the second neighbours' own force constants come from the strain alone.", "In the small supercell, one k-point leaves a force of up to 0.36 eV/Å in r²SCAN on the structure that was relaxed with several. So the defect feels its periodic images strongly there, and the other methods' differences from r²SCAN are less sure.", "The pure crystal's own force constants and scattering rates were calculated once beforehand, in 65 core-hours, which the runs below leave out."]}, "run_times": ["r²SCAN relaxation in VASP, 2 runs (64 to 216 atoms): 389 to 833 s each on 32 vCPUs (AMD EPYC).", "r²SCAN relaxation in VASP (64 atoms): 50 s on 16 vCPUs (AMD EPYC).", "r²SCAN force constants in VASP (64 atoms): 492 s on 16 vCPUs (AMD EPYC).", "the change in the force constants, and the supercell's stability, 4 runs: 2 s each on 4 vCPUs (AMD EPYC).", "r²SCAN force constants in VASP, 2 runs (216 atoms): 1,065 to 1,329 s each on 32 vCPUs (AMD EPYC, Intel Xeon).", "the change in the force constants, matched between the supercells, 3 runs: 1 to 2 s each on 4 vCPUs (Intel Xeon).", "the T-matrix, and the Boltzmann equation in phono3py, 3 runs: 454 to 488 s each on 16 vCPUs (AMD EPYC, Intel Xeon).", "the scattering's phase shifts, for any resonances, 3 runs: 82 to 89 s each on 16 vCPUs (Intel Xeon).", "HSE06 relaxation in VASP (64 atoms): 165 s on 16 vCPUs (Intel Xeon).", "HSE06 single point, with the orbitals' phases, in VASP (64 atoms): 133 s on 16 vCPUs (Intel Xeon).", "HSE06 force constants in VASP (64 atoms): 713 s on 16 vCPUs (Intel Xeon).", "PBEsol relaxation in VASP (64 atoms): 47 s on 16 vCPUs (Intel Xeon).", "PBEsol force constants in VASP (64 atoms): 225 s on 16 vCPUs (AMD EPYC)."]}